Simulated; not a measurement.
{"formula": "RbLiSiF6", "space_group": "P312", "property": "relaxed structure and formation energy", "method": {"name": "r²SCAN", "program": "dft", "known_error": "On oxides and halides in our tests, it missed measured formation enthalpies by 0.07 eV per atom and volumes by 1% on average. Its competing phases and elements may have used any of our builds. Put on one zero, their energies agreed within 0.13 meV per atom in nine of ten, but about one magnetic run in fifty ended in another state."}, "notes": ["A learned potential took the relaxation's first steps, and DFT finished it. No distortion of lower symmetry was looked for, except any that an order of spins or orbitals brings, so the crystal may be unstable against one.", "The hull is built from a list of measured and predicted phases of these elements, in the same method. Most of those were relaxed by a learned potential and then loosely by DFT, which in a few left the potential's cell as it was.", "The formation energy is relative to bcc Rb, bcc Li, diamond Si and F₂ molecules.", "Our list of phases has no other structure of this formula, so none was compared.", "The gap of a halide in r²SCAN is typically 25 to 35% too narrow, by our tests."], "values": {"formation_energy_eV_per_atom": -3.385, "energy_above_hull_meV_per_atom": 17, "cohesive_energy_eV_per_atom": 4.75, "band_gap_eV": 8.0, "gap_is_direct": false, "least_direct_gap_eV": 8.07, "density_g_per_cm3": 2.97, "volume_Å3_per_atom": 14.56, "magnetic_order": "none", "dimensions_of_bonding": 3, "is_polar": false, "nearest_neighbours_Å": {"Si–F": 1.7, "Li–F": 2.02, "Rb–F": 2.78}, "neighbours": {"Rb": "6 F at 2.78 Å", "Li": "6 F at 2.02 Å", "Si": "6 F at 1.70 Å [SiF₆ octahedron, angles 86 to 94°]", "F": "1 Si at 1.70 Å, 1 Li at 2.02 Å and 1 Rb at 2.78 Å"}, "shortest_distances_of_other_pairs_Å": {"Li–Si": 2.9}, "lowest_mixture_of_other_formulas": [{"formula": "Li2SiF6", "space_group": "P321", "share_of_atoms": 0.5, "formation_energy_eV_per_atom": -3.384, "structure_is_from": "the Materials Project"}, {"formula": "Rb2SiF6", "space_group": "Fm-3m", "share_of_atoms": 0.5, "formation_energy_eV_per_atom": -3.42, "structure_is_from": "the Materials Project"}], "energy_above_that_mixture_meV_per_atom": 17}, "structure": {"cell": {"a": 5.017, "c": 6.01}, "sites": [["Rb", "1a", 0, 0, 0], ["Li", "1d", "1/3", "2/3", 0.5], ["Si", "1f", "2/3", "1/3", 0.5], ["F", "6l", 0.3993, 0.0479, 0.6624]], "relaxed_in": "r²SCAN", "before_relaxation": {"source": "a calculated one from the Alexandria database", "space_group": "P312", "cell": {"a": 5.144, "c": 6.001}, "sites": [["Rb", "1a", 0, 0, 0], ["Li", "1d", "1/3", "2/3", 0.5], ["Si", "1f", "2/3", "1/3", 0.5], ["F", "6l", 0.4031, 0.0504, 0.665]]}}, "notes_on_the_results": {"notes": ["Through its 6 F, Li shares edges with 3 Si. Through its 6 F, Si shares edges with 3 Li. That count leaves out Rb.", "No moments survive from a start with parallel spins.", "The band gap is indirect, from a point near k = (0.35, 0.31, 0.41) to Γ. The least direct gap lies at Γ. Here k is in the reciprocal axes of the conventional cell."]}, "run_times": {"relaxation_and_ground_state": ["The learned potential PET-MAD, first guess at the structure, which DFT may not use (9 atoms): 12 s on 4 vCPUs (Intel Xeon).", "r²SCAN single point, 2 runs (9 atoms): 8 s (294 k-points) and 17 s (81 k-points, spin-polarised) on 4 vCPUs (Intel Xeon).", "r²SCAN relaxation (9 atoms, 81 k-points, 4 steps): 7 s on 4 vCPUs (Intel Xeon).", "r²SCAN single point with band energies, 3 runs (9 atoms, 81 k-points): from 9 s (bands at 67 k-points) to 18 s (bands at 21 k-points) on 4 vCPUs (Intel Xeon), summing to 44 s.", "Together these used 5.9 vCPU-minutes."]}}